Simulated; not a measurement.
{"material": "amorphous SiO₂/largely crystalline HfO₂ with an oxide layer of 50% Nb and 50% Tb", "family": "dipole layers between amorphous silica and largely crystalline hafnia", "design": {"dopant": "Nb", "codopant": "Tb", "share": 50}, "added_cations_1e14_per_cm2": {"Nb": 3.63, "Tb": 3.63}, "method": "Learned potentials made this structure. NEP89 quenched the two films, and PET-MAD relaxed them, and then, with every mass set to 25 u, melted the middle of the stack at 5000 K, held it at 3200 K for 4.5 ps, cooled it to 1400 K in 9 ps and then to 100 K, and relaxed it. r²SCAN in our DFT code at 500 eV (PAW, Γ point, dipole correction) then relaxed it for up to 12 steps, towards 0.12 eV/Å. Atoms tagged 0 stayed where the potentials put them, and those tagged 2 moved as one body. The undoped stacks' and crystalline oxides' values were calculated beforehand in our DFT code, with the same PAW files. A threshold shift is the vacuum step of a blank, which is the same stack with a layer of HfO₂, less this stack's. The learned potential is poor for open 4f shells, so it melted Y in place of Tb, and only the DFT relaxation tells the two apart. There Tb is trivalent, with its 4f electrons held in the core, so their levels are left out of the gap.", "check_against_measurements": "This method missed its check: for six elements, differences between mean shifts were 0.32 V off, where 0.25 was allowed and predicting no change gives 0.44. That supports a large change's direction, and not its size. The other quantities are unchecked. No measured shift was compared for Nb. No measured shift was compared for Tb.", "limits": "There is no silicon channel, gate metal or fixed charge, and the layer was put at the interface by hand. The potentials have no explicit long-range electrostatics. PET-MAD's energies favour large dipoles more than r²SCAN's do, so it probably exaggerates differences between layers. The slab's free faces can set its gap. The melt's height is fixed by an assumed volume for each oxide, which the added thickness mostly repeats.", "note": "This is one small glass. Its step scatters from glass to glass by 0.6 to 1.2 V, depending on the layer, so only the mean of many is a prediction. A state's shares are as our DFT code divides it among the atoms, and another division would give other shares.", "caution": "Some of these results are doubtful; see the notes after them.", "zero_of_the_shifts": "The blank only adds HfO₂ to HfO₂, which should shift nothing, yet its vacuum step lies 0.26 ± 0.05 V from that of the stack with no layer, for an unknown cause. So the zero of these shifts is unsure by about that much, and those from the blank were mostly more negative than the measured ones. This layer's mean shift is negative from the blank and positive from the stack with no layer, so the calculation doesn't show which way it moves a threshold.", "threshold_shift_of_all_cells_V": {"mean": -0.138, "standard_error": 0.072, "cells": 128, "mean_from_the_stack_with_no_layer": 0.127}, "r2SCAN": {"vacuum_step_hafnia_less_silica_eV": -1.472, "slab_gap_eV": 3.536, "highest_filled_state_shares": {"O": 0.94, "Si": 0.04, "Hf": 0.0, "Tb": 0.01, "Nb": 0.01}, "lowest_empty_state_shares": {"O": 0.3, "Si": 0.0, "Hf": 0.03, "Tb": 0.01, "Nb": 0.66}, "threshold_shift_V": -0.048, "largest_force_left_eV_per_angstrom": 1.187, "dopants": {"Nb": {"effective_coordination_number": 4.32, "oxygen_bond_angstrom": 1.904, "share_of_its_oxygens_on_Si": 0.06, "share_of_its_oxygens_on_Hf": 0.61}, "Tb": {"effective_coordination_number": 6.19, "oxygen_bond_angstrom": 2.352, "share_of_its_oxygens_on_Si": 0.12, "share_of_its_oxygens_on_Hf": 0.67}}, "Si_O_Si_bridges": 46, "oxygens_on_one_Si": 4, "O_O_bonds": 0}, "structure_from_the_learned_potentials": {"cell_angstrom": [10.5, 10.5, 30.0], "elements": "O Si O Si O O O Si O O Si Si O O Si Si O Si O Si O O O O O O Si O O Si Si O Si O O O O O O O O O Si O Si Si Si Si O O O O O O O O Si Si O O O O Si Si O O Si O O O O Si O O Hf O Hf O O O O O O O Hf Hf O Hf O O O O O O O O O O O Hf O Hf O O O Hf Hf O Hf O Hf O O O O Hf O O O O O Hf Hf Hf O Hf O Hf O O O O O Hf Hf O Hf Hf Hf O Hf O Hf O O Tb O O O O Nb Tb Nb O O O O O Nb Tb O O Nb O O O O Tb", "tags": "100110101110011100010110001110011100100000011001011110001000101100111110121121111111111222122111222222212111222122212121222111112221211222211122111111111111111111111111", "positions_angstrom": [[5.589, 1.065, 12.392], [8.084, 5.656, 6.808], [2.458, 1.23, 8.004], [0.717, 1.757, 12.151], [4.056, 6.122, 10.136], [4.621, 7.228, 5.713], [2.548, 3.149, 10.015], [8.967, 0.831, 7.392], [3.905, 7.259, 12.498], [5.615, 8.195, 10.677], [3.028, 3.462, 11.532], [7.81, 8.662, 7.01], [7.625, 8.585, 8.643], [8.287, 6.768, 10.719], [3.08, 6.378, 11.414], [6.575, 9.161, 9.782], [8.011, 5.58, 8.436], [2.859, 3.557, 5.975], [8.404, 7.239, 6.481], [8.034, 6.614, 12.315], [5.014, 1.647, 7.451], [8.559, 8.041, 12.882], [9.97, 2.812, 12.163], [6.356, 9.006, 6.378], [0.539, 3.223, 8.173], [4.599, 8.04, 8.176], [5.915, 2.394, 11.526], [9.178, 4.365, 10.345], [6.437, 6.603, 12.626], [5.016, 5.669, 6.127], [3.93, 6.607, 8.603], [7.44, 9.848, 10.958], [1.228, 7.396, 9.418], [2.631, 4.96, 12.005], [9.648, 1.973, 6.444], [4.716, 5.544, 7.705], [0.877, 0.947, 10.732], [10.43, 6.488, 9.16], [6.643, 5.344, 6.043], [5.637, 10.237, 8.966], [2.336, 6.854, 8.36], [2.965, 3.714, 7.586], [6.07, 1.26, 8.598], [7.318, 3.11, 11.932], [5.416, 7.805, 12.246], [10.417, 3.417, 6.654], [4.815, 8.59, 6.647], [8.553, 9.534, 12.125], [9.85, 0.458, 8.687], [9.87, 9.532, 11.173], [5.849, 0.532, 15.048], [2.141, 2.471, 12.425], [1.768, 7.177, 10.935], [3.967, 4.629, 5.38], [7.546, 1.38, 7.95], [0.984, 8.976, 9.252], [5.151, 0.086, 13.617], [3.644, 0.997, 6.862], [3.87, 9.921, 6.432], [9.304, 4.615, 6.423], [4.622, 3.351, 11.737], [1.226, 3.705, 5.671], [9.028, 5.816, 9.647], [8.777, 3.831, 11.824], [8.76, 9.914, 6.604], [3.258, 1.998, 5.615], [0.131, 10.223, 9.92], [8.32, 0.043, 13.328], [5.992, 2.141, 9.931], [1.912, 3.589, 17.135], [0.476, 0.92, 13.511], [2.073, 2.758, 8.539], [10.298, 7.553, 18.858], [3.319, 9.0, 22.798], [8.571, 8.939, 19.304], [8.606, 7.612, 20.938], [1.566, 7.885, 23.084], [1.582, 7.596, 20.87], [1.564, 2.36, 20.975], [1.59, 10.336, 20.733], [6.716, 2.3, 18.989], [6.579, 4.966, 18.563], [5.077, 10.318, 20.776], [3.493, 3.278, 14.897], [3.339, 0.906, 20.544], [3.338, 6.159, 20.421], [3.34, 7.475, 18.848], [10.317, 10.472, 24.186], [8.566, 4.07, 24.612], [5.064, 4.069, 24.62], [2.24, 5.846, 16.045], [8.568, 1.264, 24.561], [1.569, 9.324, 24.61], [5.053, 7.582, 20.877], [1.493, 5.085, 20.528], [10.402, 4.849, 18.344], [10.316, 9.0, 22.797], [8.565, 9.322, 24.612], [5.066, 6.513, 24.563], [3.318, 5.22, 24.188], [10.314, 1.223, 22.602], [3.319, 10.469, 24.189], [1.564, 6.514, 24.555], [8.577, 2.345, 20.913], [1.562, 1.265, 24.559], [10.329, 0.993, 20.492], [10.299, 6.248, 20.401], [3.39, 9.998, 18.894], [6.817, 10.47, 24.189], [3.319, 3.75, 22.798], [8.565, 2.634, 23.086], [8.587, 10.354, 20.755], [6.813, 3.751, 22.799], [3.318, 1.223, 22.606], [5.067, 9.321, 24.616], [1.613, 3.508, 19.208], [6.811, 6.474, 22.607], [3.411, 4.808, 18.837], [6.814, 9.002, 22.796], [1.599, 1.036, 16.242], [10.316, 6.472, 22.602], [8.565, 7.885, 23.086], [6.815, 5.219, 24.19], [1.591, 8.919, 19.274], [5.111, 5.029, 20.696], [5.108, 8.901, 19.275], [6.912, 7.45, 19.023], [0.456, 4.932, 16.403], [1.569, 4.072, 24.612], [3.318, 6.473, 22.605], [5.07, 1.264, 24.565], [5.058, 2.336, 20.967], [8.568, 6.511, 24.556], [5.027, 3.477, 19.236], [6.829, 6.12, 20.551], [10.318, 3.748, 22.797], [5.066, 7.883, 23.088], [1.568, 2.634, 23.085], [10.318, 5.22, 24.186], [8.968, 1.312, 16.174], [6.83, 0.974, 20.51], [10.333, 10.025, 18.941], [5.066, 2.633, 23.089], [6.815, 1.225, 22.605], [10.445, 2.311, 18.97], [3.748, 1.288, 15.843], [10.158, 9.62, 15.297], [10.258, 6.737, 15.803], [8.696, 5.191, 12.772], [0.006, 3.386, 15.269], [10.261, 8.385, 16.596], [8.568, 3.469, 18.975], [0.114, 1.466, 15.297], [8.592, 5.105, 20.442], [8.486, 8.796, 17.179], [5.378, 8.27, 17.169], [5.651, 9.06, 13.253], [1.584, 8.693, 17.162], [3.556, 4.298, 16.366], [3.378, 7.626, 16.566], [4.815, 5.844, 16.347], [4.755, 3.074, 17.167], [6.394, 6.492, 17.283], [6.812, 10.011, 18.998], [7.666, 6.241, 16.163], [3.606, 0.108, 14.058], [3.29, 2.259, 19.09], [7.852, 10.187, 15.372]]}, "structure_after_r2SCAN": {"cell_angstrom": [10.5, 10.5, 30.0], "elements": "O Si O Si O O O Si O O Si Si O O Si Si O Si O Si O O O O O O Si O O Si Si O Si O O O O O O O O O Si O Si Si Si Si O O O O O O O O Si Si O O O O Si Si O O Si O O O O Si O O Hf O Hf O O O O O O O Hf Hf O Hf O O O O O O O O O O O Hf O Hf O O O Hf Hf O Hf O Hf O O O O Hf O O O O O Hf Hf Hf O Hf O Hf O O O O O Hf Hf O Hf Hf Hf O Hf O Hf O O Tb O O O O Nb Tb Nb O O O O O Nb Tb O O Nb O O O O Tb", "tags": "100110101110011100010110001110011100100000011001011110001000101100111110121121111111111222122111222222212111222122212121222111112221211222211122111111111111111111111111", "positions_angstrom": [[5.458, 1.017, 12.328], [8.084, 5.656, 6.808], [2.458, 1.23, 8.004], [0.818, 1.757, 12.023], [4.08, 6.16, 10.149], [4.621, 7.228, 5.713], [2.536, 3.221, 9.999], [8.967, 0.831, 7.392], [4.003, 7.298, 12.516], [5.667, 8.17, 10.631], [3.096, 3.495, 11.497], [7.81, 8.662, 7.01], [7.625, 8.585, 8.643], [8.321, 6.737, 10.705], [3.121, 6.419, 11.432], [6.613, 9.187, 9.776], [8.011, 5.58, 8.436], [2.859, 3.557, 5.975], [8.404, 7.239, 6.481], [8.136, 6.558, 12.305], [5.014, 1.647, 7.451], [8.672, 7.992, 12.837], [10.038, 2.76, 12.06], [6.356, 9.006, 6.378], [0.539, 3.223, 8.173], [4.599, 8.04, 8.176], [5.938, 2.36, 11.518], [9.172, 4.309, 10.284], [6.525, 6.54, 12.588], [5.016, 5.669, 6.127], [3.93, 6.607, 8.603], [7.482, 9.822, 10.981], [1.231, 7.397, 9.422], [2.716, 4.989, 12.029], [9.648, 1.973, 6.444], [4.716, 5.544, 7.705], [1.002, 0.979, 10.595], [10.43, 6.488, 9.16], [6.643, 5.344, 6.043], [5.637, 10.237, 8.966], [2.336, 6.854, 8.36], [2.965, 3.714, 7.586], [6.07, 1.26, 8.598], [7.369, 3.01, 11.96], [5.55, 7.764, 12.181], [10.417, 3.417, 6.654], [4.815, 8.59, 6.647], [8.625, 9.52, 12.138], [9.85, 0.458, 8.687], [9.928, 9.604, 11.174], [6.149, 0.696, 14.898], [2.213, 2.502, 12.39], [1.797, 7.192, 10.944], [3.967, 4.629, 5.38], [7.546, 1.38, 7.95], [0.984, 8.976, 9.252], [5.358, 0.013, 13.626], [3.644, 0.997, 6.862], [3.87, 9.921, 6.432], [9.304, 4.615, 6.423], [4.698, 3.406, 11.562], [1.226, 3.705, 5.671], [9.042, 5.783, 9.633], [8.812, 3.756, 11.769], [8.76, 9.914, 6.604], [3.258, 1.998, 5.615], [0.171, 10.247, 9.893], [8.377, -0.019, 13.371], [6.069, 2.115, 9.932], [2.789, 3.49, 16.289], [0.622, 0.804, 13.286], [2.073, 2.758, 8.539], [11.033, 7.446, 18.004], [4.089, 8.862, 21.933], [9.286, 8.786, 18.567], [9.384, 7.436, 20.104], [2.337, 7.748, 22.218], [2.341, 7.506, 19.98], [2.389, 2.249, 20.108], [2.37, 10.237, 19.79], [7.425, 2.272, 18.171], [7.295, 4.988, 17.728], [5.828, 10.224, 19.836], [4.33, 3.177, 14.198], [4.098, 0.832, 19.665], [4.11, 6.157, 19.585], [4.133, 7.516, 18.012], [11.087, 10.335, 23.321], [9.336, 3.933, 23.747], [5.835, 3.932, 23.754], [3.058, 5.834, 15.241], [9.339, 1.127, 23.696], [2.339, 9.187, 23.745], [5.746, 7.524, 20.06], [2.264, 4.98, 19.785], [11.343, 4.836, 17.548], [11.086, 8.863, 21.932], [9.336, 9.185, 23.747], [5.836, 6.376, 23.697], [4.088, 5.082, 23.323], [11.084, 1.086, 21.736], [4.089, 10.332, 23.324], [2.334, 6.377, 23.69], [9.342, 2.21, 19.986], [2.333, 1.128, 23.693], [11.064, 0.882, 19.614], [11.077, 6.077, 19.535], [4.144, 10.054, 17.855], [7.587, 10.333, 23.323], [4.089, 3.613, 21.932], [9.335, 2.497, 22.221], [9.306, 10.226, 19.964], [7.583, 3.614, 21.934], [4.089, 1.086, 21.741], [5.837, 9.184, 23.75], [2.395, 3.487, 18.402], [7.582, 6.336, 21.741], [4.135, 4.782, 18.085], [7.584, 8.864, 21.931], [1.962, 0.933, 15.957], [11.086, 6.335, 21.737], [9.336, 7.748, 22.221], [7.585, 5.082, 23.325], [2.376, 8.807, 18.351], [5.886, 4.961, 19.92], [5.826, 8.806, 18.379], [7.54, 7.421, 18.315], [1.31, 4.83, 15.614], [2.34, 3.935, 23.747], [4.088, 6.336, 21.739], [5.84, 1.127, 23.699], [5.788, 2.237, 20.115], [9.338, 6.374, 23.691], [5.805, 3.499, 18.436], [7.618, 5.977, 19.69], [11.088, 3.611, 21.932], [5.837, 7.746, 22.222], [2.338, 2.497, 22.22], [11.088, 5.083, 23.32], [9.322, 1.305, 16.169], [7.594, 0.914, 19.631], [11.007, 9.88, 18.1], [5.836, 2.496, 22.224], [7.585, 1.088, 21.739], [11.26, 2.258, 18.164], [4.151, 1.318, 15.975], [10.472, 9.655, 15.009], [10.996, 6.608, 14.956], [8.781, 5.116, 12.7], [0.383, 3.209, 15.017], [10.87, 8.143, 15.927], [9.335, 3.286, 17.848], [0.414, 1.256, 15.123], [9.376, 4.961, 19.451], [8.983, 8.225, 16.522], [6.23, 8.381, 16.265], [5.859, 8.975, 13.225], [2.248, 8.479, 16.286], [4.435, 4.369, 15.476], [4.182, 7.883, 15.317], [5.655, 5.972, 15.5], [5.564, 3.197, 16.433], [7.278, 6.522, 16.406], [7.617, 9.995, 18.048], [8.467, 5.81, 15.346], [3.943, -0.433, 14.393], [4.072, 2.183, 18.175], [8.008, 10.114, 15.506]]}, "notes_on_the_results": {"known_limit": "Where our DFT code holds a lanthanide's 4f shell in the core, it uses pslibrary's PAW files with an added f projector. That projector was set by agreement with VASP, so a repeat in VASP isn't wholly independent. "}, "run_times": ["melt and quench of 2 cells with the learned potential PET-MAD, 64 runs (168 atoms): 2,110 to 5,756 s each on 4 vCPUs (AMD EPYC, Intel Xeon).", "r²SCAN relaxation in our DFT code, 128 runs (168 atoms): 141 to 1,227 s each on 16 vCPUs (AMD EPYC, Intel Xeon).", "HSE06 single point in our DFT code, 4 runs (168 atoms): 643 to 1,823 s each on 16 vCPUs (AMD EPYC, Intel Xeon)."]}